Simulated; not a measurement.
{"formula": "C18H17N3OS", "space_group": "P-1", "property": "orbital make-up of the electronic states", "method": {"name": "r²SCAN+rVV10, with Löwdin's projections of the states", "program": "our DFT code", "known_error": "In our tests on 61 crystals, our DFT code and VASP agreed within 0.05 eV on a centre and 1 point on a share nine times in ten, but another choice of orbitals often changes a share by 10 to 60% of itself, and typically moves a centre by 0.1 eV, or by 0.3 for an early metal's d and 0.7 for a metal's p."}, "notes": ["Our DFT code projects the states on free atoms' orbitals, made orthogonal by Löwdin's method, and our own script averages over energy, so counts and shares are approximate.", "A shell's centre is the mean energy of the middle 80% of its filled states, over all its element's atoms, and its marks are the means around their 10% and 90% points. Its count includes its share of the bonds, so a formally empty shell has one too.", "Energies are from the valence-band top, and states are counted down to −12 eV. A shell may have gaps between its marks, so its centre is a mean and needn't be a level. Weight in a distant band can pull a mark far out, and the centre too.", "The shares of the highest filled and the lowest empty state are means over any states that are degenerate with them. Those within 0.3 eV can differ, since a flatter band nearby can outweigh that state.", "The rest of the states lies in shells that aren't named, such as most elements' outer s, or in no orbital, as between the atoms.", "The remaining notes are on the crystal's structure and ground state.", "In a crystal of molecules, the gap in r²SCAN+rVV10 was typically 35 to 45% narrower than by G₀W₀ in our tests."], "caution": "Some of these results are doubtful; see the notes after them.", "values": {"filled_shells": {"C 2p": {"electrons_per_atom": 2.8, "centre_eV": -4.65, "lower_mark_eV": -8.9, "upper_mark_eV": -1.0}, "H 1s": {"electrons_per_atom": 0.7, "centre_eV": -5.15, "lower_mark_eV": -9.1, "upper_mark_eV": -2.9}, "O 2p": {"electrons_per_atom": 4.6, "centre_eV": -3.38, "lower_mark_eV": -6.7, "upper_mark_eV": -0.8}, "N 2p": {"electrons_per_atom": 3.5, "centre_eV": -4.76, "lower_mark_eV": -10.2, "upper_mark_eV": -0.8}, "S 3p": {"electrons_per_atom": 3.8, "centre_eV": -3.56, "lower_mark_eV": -7.6, "upper_mark_eV": -1.2}}, "shares_within_0.3_eV_of_the_valence_band_top_percent": {"C 2p": 60, "N 2p": 35, "O 2p": 3, "H 1s": 1, "the rest": 1}, "shares_within_0.3_eV_of_the_conduction_band_bottom_percent": {"C 2p": 72, "O 2p": 10, "S 3p": 8, "N 2p": 5, "H 1s": 1, "the rest": 4}, "shares_of_the_highest_filled_state_percent": {"C 2p": 58, "N 2p": 37, "O 2p": 3, "H 1s": 1, "the rest": 1}, "shares_of_the_lowest_empty_state_percent": {"C 2p": 73, "O 2p": 9, "S 3p": 8, "N 2p": 6, "H 1s": 1, "the rest": 4}}, "structure": {"cell": {"a": 8.387, "b": 8.935, "c": 10.614, "alpha": 85.19, "beta": 71.49, "gamma": 79.34}, "sites": [["C", "2i", 0.0064, 0.2853, 0.0272], ["C", "2i", 0.0872, 0.2357, 0.1345], ["C", "2i", 0.0914, 0.0878, 0.1876], ["C", "2i", 0.1464, 0.8916, 0.3555], ["C", "2i", 0.1562, 0.0431, 0.2937], ["C", "2i", 0.1558, 0.3387, 0.186], ["C", "2i", 0.1667, 0.6597, 0.48], ["C", "2i", 0.226, 0.1476, 0.3424], ["C", "2i", 0.2269, 0.2941, 0.2878], ["C", "2i", 0.3134, 0.5321, 0.6283], ["C", "2i", 0.3041, 0.255, 0.6938], ["C", "2i", 0.3123, 0.9748, 0.7465], ["C", "2i", 0.3476, 0.3939, 0.7086], ["C", "2i", 0.3513, 0.1262, 0.7659], ["C", "2i", 0.4095, 0.7139, 0.0401], ["C", "2i", 0.4394, 0.4047, 0.796], ["C", "2i", 0.4413, 0.1401, 0.8531], ["C", "2i", 0.4875, 0.278, 0.869], ["H", "2i", 0.0012, 0.8116, 0.0255], ["H", "2i", 0.0406, 0.0056, 0.1484], ["H", "2i", 0.078, 0.3614, 0.9543], ["H", "2i", 0.1237, 0.6534, 0.9302], ["H", "2i", 0.1164, 0.458, 0.5763], ["H", "2i", 0.1527, 0.4548, 0.1462], ["H", "2i", 0.2182, 0.9872, 0.6939], ["H", "2i", 0.2762, 0.1155, 0.4251], ["H", "2i", 0.2349, 0.2439, 0.6255], ["H", "2i", 0.2814, 0.3741, 0.3263], ["H", "2i", 0.2916, 0.7969, 0.0676], ["H", "2i", 0.264, 0.915, 0.8413], ["H", "2i", 0.375, 0.6012, 0.0448], ["H", "2i", 0.4263, 0.9001, 0.689], ["H", "2i", 0.4745, 0.5135, 0.8041], ["H", "2i", 0.48, 0.7392, 0.9369], ["H", "2i", 0.4801, 0.0392, 0.9077], ["O", "2i", 0.3889, 0.64, 0.6193], ["N", "2i", 0.055, 0.7979, 0.3348], ["N", "2i", 0.0655, 0.6645, 0.4064], ["N", "2i", 0.1966, 0.5372, 0.5607], ["S", "2i", 0.2575, 0.8206, 0.4664]], "relaxed_in": "r²SCAN+rVV10", "starting_structure": "a measured one from the Crystallography Open Database"}, "ground_state": {"method": "r²SCAN+rVV10", "program": "our DFT code", "energy_above_hull_meV_per_atom": 183, "magnetic_order": "none"}, "notes_on_the_results": {"notes": ["What a shell has below the lowest energy that is counted, as in the 2s bands of N, O and F, is left out, so its count can be short. That limit may run through a band here, so the marks and centres of N 2p may depend on it.", "The remaining notes are on the crystal's structure and ground state.", "Its volume ends 8% smaller than in the measured structure from which it began. The calculation leaves out thermal and zero-point expansion."]}, "run_times": {"this_property": ["Our DFT code, r²SCAN+rVV10 single point with density of states (80 atoms, 36 k-points, 294-point k-mesh for the density of states): 7.0 min on 16 vCPUs (Intel Xeon)."]}}